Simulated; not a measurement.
{"title": "HF replacing OH on (*O)₃Si(OH), on amorphous SiO₂ with 1.4 free OH per nm², at site 1", "sort": "exchange of an end group", "process": "chemical etching, by neutral molecules or atoms in a vacuum, with no ions, light or solvent", "equation": "(*O)₃Si(OH) + HF(g) → (*O)₃SiF + H₂O(g)", "notation": "A star marks an atom that is bound to the rest of the solid, a dot a dangling bond, and (g) one molecule or atom in the gas.", "surface": "amorphous SiO₂ with 1.4 free OH per nm². The values are those of this slab's site 1 alone, and a glass's other sites can differ widely, even with the same formula.", "molecules": ["HF, hydrogen fluoride"], "series": [{"series": "A molecule breaks one of a surface atom's bonds (the proton's relay: none; the surface: amorphous SiO₂ with 1.4 free OH per nm²; the site: 1; the bond: to OH; the atom's end groups: (OH); the atom's bonds to the solid: 3)", "what_changes": "the etchant", "here": "HF"}, {"series": "A molecule breaks one of a surface atom's bonds (the etchant: HF; the surface: amorphous SiO₂ with 1.4 free OH per nm²; the site: 1; the bond: to OH; the atom's end groups: (OH); the atom's bonds to the solid: 3)", "what_changes": "the proton's relay", "here": "none"}, {"series": "A molecule breaks one of a surface atom's bonds (the etchant: HF; the proton's relay: none; the atom's end groups: (OH); the atom's bonds to the solid: 3; the kind of bond: an end group's)", "what_changes": "the surface and its site", "here": "amorphous SiO₂ with 1.4 free OH per nm²; site 1; (*O)₃Si(OH); bond to OH"}], "method": {"slab": "The slab was cut from a glass that the learned potential PET-MAD-S 1.6 quenched from the melt, and that r²SCAN+rVV10 relaxed to zero stress. Its lower part is held, and the cut bonds there are capped with H or OH. That potential chose which silanols to condense, and annealed the top, and r²SCAN+rVV10 then chose among several forms. For this record DFT relaxed all but the 34 held atoms of the slab's 95 (Si₂₉H₈O₅₈), in a periodic cell of 12.05 by 12.04 Å at 91° (1.45 nm²) that is 25 Å high. The cell's sides and the held atoms' places were set beforehand, with our DFT code, another plane-wave PAW code.", "dft": "Plane-wave PAW DFT in VASP 6.6.1, with a cutoff of 500 eV, the Γ point alone, Gaussian smearing of 0.01 eV and a dipole correction. Each gas is one molecule in a box, at the same cutoff. The PAW datasets are VASP's F_GW_new, H_GW, O_GW_new and Si, whose projectors are applied in real space on slabs. Structures were converged on r²SCAN+rVV10's own forces, to 0.03 eV/Å unless a doubt says otherwise, by our optimiser, in which a learned potential only chooses the next point. Each energy is then a single point from a fresh start, with its total moment held at a whole number. Where a closed shell on a slab had orbitals that polarise easily, or a narrow gap, a start with opposed moments was tried too, and a triplet if that won, if the gap was narrow or, in r²SCAN+rVV10, if one atom had filled and empty levels close together. A molecule with a small gap was tried at other total moments. Other methods began from r²SCAN+rVV10's moments, and on a slab kept an open shell's total. The lowest state is given, and that search can miss a lower one. The values in HSE06-D3(BJ), rev-vdW-DF2 and RPBE are such single points on r²SCAN+rVV10's structures, and not those methods' own minima or saddles. RPBE has no dispersion term, so can put a state that dispersion binds, as it does a large adsorbed molecule, far too high. Short launches in RPBE start each run, seed its spins, and print the charges of r²SCAN+rVV10's orbitals, which they then hold still. Their energies and forces, of which VASP can warn, aren't used. HSE06's exact exchange is on VASP's coarser grid (PRECFOCK = Fast), which by an estimate puts about 1% of such cases off by 0.02 to 0.05 eV, or over 10% of a small value.", "search": "Paths were searched with the potential PET-MAD (PET-MAD-S 1.6, learned from r²SCAN without spin), with D3(BJ) added. From 1 choice of reacting atoms it relaxed 174 poses with the bonds half made, tried to climb from 24 of them to saddles, and drove the bonds from 16 other starts, and found 34 paths, repeats included. 5 of the lowest paths were then tried in DFT. The record gives one that runs downhill from the gas if there is one, and otherwise the lowest, preferring those without side reactions. Each saddle has a negative curvature in DFT, and was followed down on both sides. A lower path, or another reaction altogether, may exist. Any barrier between the gas and the path's start wasn't searched for in DFT. Beside those counts, a second search from 34 new starts, with another learned potential, offered DFT two further paths. The lowest product was also sought by a second search, from new starts. DFT also relaxed an adsorbed form that an earlier search had met on this surface, for this step or another. That gave the adsorbed complex.", "zero_point_terms": "They are harmonic, from the vibrations of 8 atoms at and around the reacting bonds, with all the others held. DFT's are from central differences of 0.03 Å, which soften the turning of an X–H, so that a free H₂'s or HF's reads up to about 200i cm⁻¹. "}, "known_errors": ["Where 17 saddles from the same search were set against experiments, mostly for small molecules on silicon and metals, r²SCAN+rVV10's energy from the gas was off by 0.38 eV on average (70% of their mean size), and too low in 16. Against seven measured activation energies of eliminations from silanes, halodisilanes and germanes in the gas, r²SCAN+rVV10 with zero-point terms was off by 0.18 eV on average (8%), and missed our mark on the changes between like reactions (0.28 eV off, or about 100% of their mean size). On those molecules ωB97M-V (7%) and CCSD(T) (5%) met our marks. The highest step of one atom's removal didn't predict the measured activation energies of eight whole etches of Si and SiO₂, and missed our mark. Three of those, all by halogens or their atoms, had a stage for which no path to a stable product was found, and the other five were off by 0.8 eV on average (about 80%). These checks, and any counts of repeated searches, are from calculations in our DFT code, another code. The quickest 26 of 28 steps that were searched afresh in both codes had the same sort of outcome, though in one a search found only a part of the path. Their r²SCAN+rVV10 barriers and other energies differed by a mean 0.018 eV (under 2%), and by at most 0.05 eV but for two reaction energies (0.13 and 0.28 eV), whose searches probably found different products. The other 2 weren't compared.", "In a random 44 steps with a whole barrier, a harder search from another seed moved that by a mean 0.04 eV (3%), and lowered no highest saddle by over 0.05 eV, but in two it found only a barrier 0.3 or 0.5 eV (5 or 48%) higher. Of eight with a partial or stray path, it lowered one by 1.05 eV (75% of those barriers' mean). Of 11 with no barrier, it gave a saddle in one. ", "Energies are electronic ones, extrapolated to no smearing, with no zero-point, thermal or entropy terms and no spin–orbit coupling. They hold for this slab and coverage, and the slab's size wasn't varied for this case."], "doubts": ["This is one patch of 1.5 nm² of one glass, whose sites differ from each other and from other patches'. It has strained small rings, and hollows about 5 Å deep. Its two silanols are a vicinal pair, with no hydrogen bond. One top Si is strongly flattened, and may be unusually reactive."], "reacting_bonds": {"mechanism_searched": "The reacting Si atom gains F, and the O atom from which it parts gains H.", "site_and_mechanism": "directly", "bonds_to_form": ["Si79–F96", "O94–H97"], "bonds_to_break": ["F96–H97", "Si79–O94"]}, "outcome": "One saddle was found on the path.", "values": [{"quantity": "barrier", "definition": "The energy of the saddle less that of the adsorbed complex. The path itself starts 0.25 eV above the latter, and no barrier between those two was calculated.", "eV": {"HSE06-D3(BJ)": 1.2, "rev-vdW-DF2": 1.11, "RPBE": 1.05}, "zero_point_term_to_add_eV": {"r²SCAN+rVV10": -0.07}}, {"quantity": "saddle's energy from the gas", "definition": "The energy of the saddle less that of the reactants apart. It's negative where the saddle lies below the gas's level.", "eV": {"r²SCAN+rVV10": 0.48, "HSE06-D3(BJ)": 0.62, "rev-vdW-DF2": 0.51, "RPBE": 0.87}, "agreement": "The slab's 3 methods with dispersion agree on the sign, and span 0.14 eV, or 29% of r²SCAN+rVV10's value. RPBE, without dispersion, has the same sign as r²SCAN+rVV10.", "zero_point_term_to_add_eV": {"r²SCAN+rVV10": 0.03}}, {"quantity": "reverse barrier", "definition": "The energy of the saddle less that of the path's end.", "eV": {"r²SCAN+rVV10": 1.11, "HSE06-D3(BJ)": 1.02, "rev-vdW-DF2": 0.96, "RPBE": 0.68}, "agreement": "The slab's 3 methods with dispersion span 0.15 eV, or 14% of r²SCAN+rVV10's value.", "zero_point_term_to_add_eV": {"r²SCAN+rVV10": -0.11}}, {"quantity": "adsorption energy"}, {"quantity": "reaction energy", "definition": "The energy of the products apart less that of the reactants apart. It's negative where the step releases energy. The surface after was relaxed from this path's end, and may not be in its lowest form.", "eV": {"r²SCAN+rVV10": -0.4, "HSE06-D3(BJ)": -0.36, "rev-vdW-DF2": -0.36, "RPBE": -0.43}, "agreement": "The slab's 3 methods with dispersion agree on the sign, and span 0.04 eV, or 10% of r²SCAN+rVV10's value. RPBE, without dispersion, has the same sign as r²SCAN+rVV10.", "zero_point_term_to_add_eV": {"r²SCAN+rVV10": 0.02}}, {"quantity": "reaction energy before anything leaves", "definition": "The energy of the path's end less that of the reactants apart.", "eV": {"r²SCAN+rVV10": -0.63, "HSE06-D3(BJ)": -0.41, "rev-vdW-DF2": -0.45, "RPBE": 0.19}, "agreement": "The slab's 3 methods with dispersion agree on the sign, and span 0.22 eV, or 35% of r²SCAN+rVV10's value. RPBE, without dispersion, has the opposite sign to r²SCAN+rVV10.", "zero_point_term_to_add_eV": {"r²SCAN+rVV10": 0.13}}, {"quantity": "desorption energy of what leaves", "definition": "The energy of the products apart less that of the path's end. It includes the surface's relaxation afterwards, and no barrier to it was searched for.", "eV": {"r²SCAN+rVV10": 0.23, "HSE06-D3(BJ)": 0.05, "rev-vdW-DF2": 0.09, "RPBE": -0.63}, "agreement": "The slab's 3 methods with dispersion agree on the sign, and span 0.18 eV, or 78% of r²SCAN+rVV10's value. RPBE, without dispersion, has the opposite sign to r²SCAN+rVV10.", "zero_point_term_to_add_eV": {"r²SCAN+rVV10": -0.11}}], "notes": ["A separate search over sites and conformers found no product of this equation alone that lies more than 0.05 eV below this path's."], "states": {"about": "All of these are r²SCAN+rVV10's, unless a key names another method. An atom's number is its place in the cell, and a bonded neighbour is any atom within about 1.3 times the sum of the covalent radii, which at a saddle can be a mere contact. Energies count from the surface before the step, with any arriving gas far away. An imaginary wavenumber is from DFT's curvature along a direction that the optimiser's model gave, so its size is roughly a lower limit. Stiff vibrations are the harmonic ones above 1300 cm⁻¹, of the atoms around the reacting bonds alone. A slab's gap and edges are those of the whole thin slab at its k-points, surface states and underside included, so they aren't the material's own. Where a molecule has no bound empty level, its LUMO is a state of its box. The dipole is the whole cell's, and is positive where its positive end is on top. Bader's charges are from VASP's smooth valence density, in basins that critic2 found, and in tests lay up to 0.23 e from those of our DFT code (about 6% of Si's, and 10% of H's). ", "in_order": [{"state": "the surface before the step", "is": "a minimum", "lengths_Å": {"Si79–O94": 1.62}, "stiff_vibrations_per_cm": [3847], "bonded_neighbours_Å": {"Si79": "O94 1.62, O70 1.63, O68 1.65, O80 1.66", "O94": "H95 0.96, Si79 1.62"}, "bader_charges_e": {"Si79": 3.23, "O94": -1.46}, "gap_eV": {"r²SCAN+rVV10": 5.79, "HSE06-D3(BJ)": 6.9}, "band_edges_from_the_vacuum_eV": {"r²SCAN+rVV10": {"highest_filled": -8.0, "lowest_empty": -2.21}, "HSE06-D3(BJ)": {"highest_filled": -8.95, "lowest_empty": -2.05}}, "dipole_e_Å": -0.42}, {"state": "the arriving gas", "is": "a molecule of HF", "lengths_Å": {"F96–H97": 0.92}, "stiff_vibrations_per_cm": [4055], "bonded_neighbours_Å": {"F96": "H97 0.92", "H97": "F96 0.92"}, "bader_charges_e": {"F96": -0.77, "H97": 0.77}, "homo_lumo_gap_eV": {"r²SCAN+rVV10": 9.72, "HSE06-D3(BJ)": 10.73}}, {"state": "the adsorbed complex", "is": "a minimum off the path, the lowest that was found with the gas whole, which may lie at another site", "lengths_Å": {"F96–H97": 0.96, "H97–O78": 1.61, "F96–H95": 1.76}, "stiff_vibrations_per_cm": [3285, 3631], "bonded_neighbours_Å": {"O78": "Si74 1.64, Si71 1.71", "H95": "O94 0.97", "F96": "H97 0.96", "H97": "F96 0.96"}, "bader_charges_e": {"O78": -1.6, "H95": 0.71, "F96": -0.8, "H97": 0.76, "sum over the atoms from the gas": -0.04}, "gap_eV": {"r²SCAN+rVV10": 5.79, "HSE06-D3(BJ)": 6.92}, "dipole_e_Å": -0.76, "other_bonds_since_the_reactants": "O50–Si71 formed"}, {"state": "the path's start", "is": "a minimum", "energy_eV": -0.39, "lengths_Å": {"Si79–F96": 3.53, "O94–H97": 1.74, "F96–H97": 0.94, "Si79–O94": 1.64}}, {"state": "the saddle", "is": "a saddle", "energy_eV": 0.48, "lengths_Å": {"Si79–F96": 1.92, "O94–H97": 1.17, "F96–H97": 1.2, "Si79–O94": 1.78}, "angles_deg": {"H97–F96–Si79": 75, "O94–Si79–F96": 71, "F96–H97–O94": 131, "Si79–O94–H97": 82}, "imaginary_wavenumber_per_cm": 681, "stiff_vibrations_per_cm": [1983, 3779], "bonded_neighbours_Å": {"Si79": "O70 1.63, O80 1.67, O68 1.69, O94 1.78, F96 1.92", "O94": "H95 0.96, H97 1.17, Si79 1.78", "F96": "H97 1.20, Si79 1.92", "H97": "O94 1.17, F96 1.20"}, "bader_charges_e": {"Si79": 3.25, "O94": -1.42, "F96": -0.79, "H97": 0.69}, "gap_eV": {"r²SCAN+rVV10": 5.81, "HSE06-D3(BJ)": 6.92}, "dipole_e_Å": -0.45}, {"state": "the path's end", "is": "a minimum", "energy_eV": -0.63, "lengths_Å": {"Si79–F96": 1.59, "O94–H97": 0.97, "F96–H97": 2.54, "Si79–O94": 2.97}, "stiff_vibrations_per_cm": [1606, 3612, 3785], "bonded_neighbours_Å": {"Si79": "F96 1.59, O70 1.61, O80 1.65, O68 1.66", "O94": "H97 0.97, H95 0.97", "F96": "Si79 1.59", "H97": "O94 0.97"}, "bader_charges_e": {"Si79": 3.25, "O94": -1.28, "F96": -0.84, "H97": 0.64}, "gap_eV": {"r²SCAN+rVV10": 5.7, "HSE06-D3(BJ)": 6.81}, "dipole_e_Å": -0.42}, {"state": "the surface after the step", "is": "a minimum", "lengths_Å": {"Si79–F96": 1.58}, "bonded_neighbours_Å": {"Si79": "F96 1.58, O70 1.62, O68 1.64, O80 1.66", "F96": "Si79 1.58"}, "bader_charges_e": {"Si79": 3.25, "F96": -0.84}, "gap_eV": {"r²SCAN+rVV10": 5.77, "HSE06-D3(BJ)": 6.89}, "band_edges_from_the_vacuum_eV": {"r²SCAN+rVV10": {"highest_filled": -8.04, "lowest_empty": -2.27}, "HSE06-D3(BJ)": {"highest_filled": -8.98, "lowest_empty": -2.09}}, "dipole_e_Å": -0.48}, {"state": "the leaving gas", "is": "a molecule of H₂O", "lengths_Å": {"O94–H97": 0.96}, "stiff_vibrations_per_cm": [1636, 3780, 3884], "bonded_neighbours_Å": {"O94": "H95 0.96, H97 0.96", "H97": "O94 0.96"}, "bader_charges_e": {"O94": -1.23, "H97": 0.62}, "homo_lumo_gap_eV": {"r²SCAN+rVV10": 7.2, "HSE06-D3(BJ)": 7.96}}]}, "structures": {"about": "Positions in Å of the reacting groups and the atoms that hold them, with the vacuum along +z. The minima and saddles are r²SCAN+rVV10's. The slab is periodic in its plane, so two bonded atoms may be printed a cell apart.", "the path's start": "O68 11.74 6.09 13.35; O70 9.79 6.12 15.11; Si79 11.38 6.38 14.93; O80 12.09 7.81 15.34; O94 12.18 5.33 15.91; H95 11.79 4.47 16.09; F96 14.44 6.49 16.68; H97 13.67 5.98 16.52", "the saddle": "O68 11.78 6.16 13.45; O70 9.83 6.03 15.02; Si79 11.42 6.36 15.09; O80 12.25 7.78 15.40; O94 12.36 4.95 15.62; H95 12.14 4.10 15.22; F96 11.27 6.21 16.99; H97 11.89 5.24 16.66", "the path's end": "O68 11.75 6.17 13.42; O70 9.75 6.39 15.18; Si79 11.35 6.50 14.99; O80 12.16 7.87 15.42; O94 10.14 4.01 13.91; H95 10.77 4.58 13.44; F96 11.98 5.33 15.86; H97 10.63 3.58 14.62"}, "run_times": ["search for the step's paths with the learned potential PET-MAD and D3(BJ) (97 atoms): 2,180 s on 16 vCPUs (AMD EPYC).", "starts for a second search with the learned potential PET-MAD and D3(BJ) (97 atoms): 336 s on 8 vCPUs (AMD EPYC).", "searches for saddles and their ends with a learned potential, and not DFT (97 atoms): 214 s on one shared H100.", "single points on a second search's paths with the learned potential PET-MAD and D3(BJ) (97 atoms): 112 s on 4 vCPUs (Intel Xeon).", "search for the lowest product with the learned potential PET-MAD and D3(BJ) (97 atoms): 273 s on 16 vCPUs (AMD EPYC).", "first guesses at the step's saddles with the learned potential PET-MAD and D3(BJ) (97 atoms): 284 s on 16 vCPUs (AMD EPYC).", "relaxations with a learned potential, and not DFT (94 atoms): 25 s on one shared H100.", "checks of the proposed structures with the learned potential PET-MAD and D3(BJ) (97 atoms): 30 s on 8 vCPUs (Intel Xeon).", "single points of a molecule or a capped cluster in HSE06-D3(BJ), ωB97M-V, r²SCAN+rVV10, in a triple-zeta basis, in PySCF, 2 runs (2 to 3 atoms): 10 s each on 8 vCPUs (AMD EPYC)."]}